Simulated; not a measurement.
{"formula": "Ac3N2Cl3", "space_group": "Cmcm", "property": "electric field gradients and quadrupole couplings", "method": {"name": "r²SCAN+rVV10", "program": "dft", "known_error": "In our tests on 74 crystals, 83 quadrupole couplings of various elements lay typically 10% from the measured ones, and within 25% four times in five, though small ones can be far off."}, "notes": ["The gradients are for atoms at rest. Vzz is the tensor's principal value of largest size. A coupling is the size of eQVzz/h, for the isotope's tabulated quadrupole moment Q (Stone, IAEA, INDC(NDS)-0833, 2021). A site's number counts its element's sites in the structure's order.", "We haven't compared a gradient at Ac1 and Ac2 with measurement, so the known error doesn't cover it.", "The values leave out spin–orbit coupling.", "The remaining notes are on the crystal's structure and ground state.", "The gap in r²SCAN+rVV10 is typically 20 to 30% too narrow, by our tests."], "values": {"sites": {"Ac1": {"Vzz_1e21_V_per_m2": -69.1, "asymmetry": 0.47}, "Ac2": {"Vzz_1e21_V_per_m2": 35.9, "asymmetry": 0.18}, "N": {"Vzz_1e21_V_per_m2": 0.94, "asymmetry": 0.62, "isotope": "14N", "quadrupole_coupling_size_MHz": 0.463, "highest_NQR_line_MHz": 0.419}, "Cl1": {"Vzz_1e21_V_per_m2": 4.23, "asymmetry": 0.31, "Vzz_axis": "along b", "isotope": "35Cl", "quadrupole_coupling_size_MHz": 8.36, "highest_NQR_line_MHz": 4.25}, "Cl2": {"Vzz_1e21_V_per_m2": -4.5, "asymmetry": 0.12, "Vzz_axis": "at 41° to its shortest bond (to Ac)", "isotope": "35Cl", "quadrupole_coupling_size_MHz": 8.89, "highest_NQR_line_MHz": 4.46}}}, "structure": {"cell": {"a": 4.075, "b": 13.663, "c": 14.067}, "sites": [["Ac", "4c", 0, 0.1964, 0.25], ["Ac", "8f", 0, 0.144, 0.54], ["N", "8f", 0, 0.2638, 0.0881], ["Cl", "4c", 0, 0.8565, 0.25], ["Cl", "8f", 0, 0.4492, 0.6224]], "relaxed_in": "r²SCAN+rVV10", "starting_structure": "a calculated one from the Alexandria database"}, "ground_state": {"method": "r²SCAN+rVV10", "program": "dft", "energy_above_hull_meV_per_atom": 42, "magnetic_order": "none"}, "notes_on_the_results": {"notes": ["By Löwdin's projections, Cl1's p orbital along the axis of Vzz holds 1.74 electrons, and the two across it 1.76 each on average; Cl2's p orbital along the axis of Vzz holds 1.83 electrons, and the two across it 1.78 each on average. These counts move charge from anions to cations, so they compare only between sites with like neighbours, and to about 0.03 electron. In our tests an imbalance of under 0.2 electron followed the gradient poorly."]}, "run_times": {"this_property": ["r²SCAN+rVV10 single point with electric field gradients (16 atoms, 96 k-points): 70 s on 4 vCPUs (Intel Xeon).", "r²SCAN+rVV10 single point (16 atoms, 96 k-points): 1.8 min on 4 vCPUs (Intel Xeon).", "Together these used 12 vCPU-minutes."]}}